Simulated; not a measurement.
{"formula": "La3Si5", "space_group": "Cmcm", "property": "electric field gradients and quadrupole couplings", "method": {"name": "r²SCAN", "program": "dft", "known_error": "In our tests on 74 crystals, 83 quadrupole couplings of various elements lay typically 10% from the measured ones, and within 25% four times in five, though small ones can be far off."}, "notes": ["The gradients are for atoms at rest. Vzz is the tensor's principal value of largest size. A coupling is the size of eQVzz/h, for the isotope's tabulated quadrupole moment Q (Stone, IAEA, INDC(NDS)-0833, 2021). A site's number counts its element's sites in the structure's order."], "caution": "Some of these results are doubtful; see the notes after them.", "structure": {"cell": {"a": 9.607, "b": 7.886, "c": 9.565}, "sites": [["La", "4c", 0, 0.1577, 0.25], ["La", "8e", 0.2911, 0, 0], ["Si", "4c", 0, 0.566, 0.25], ["Si", "8f", 0, 0.1978, 0.5671], ["Si", "8g", 0.1842, 0.7864, 0.25]], "relaxed_in": "r²SCAN", "starting_structure": "a guess, made by putting other elements into another crystal's structure, and relaxing or resizing it with learned potentials"}, "values": {"sites": {"La1": {"Vzz_1e21_V_per_m2": -3.21, "asymmetry": 0.44, "Vzz_axis": "along c (towards a neighbouring Si)", "isotope": "139La", "quadrupole_coupling_size_MHz": 16.0, "highest_NQR_line_MHz": 3.36}, "La2": {"Vzz_1e21_V_per_m2": 2.09, "asymmetry": 0.66, "Vzz_axis": "at 62° to its shortest bond (to Si)", "isotope": "139La", "quadrupole_coupling_size_MHz": 10.4, "highest_NQR_line_MHz": 2.13}, "Si1": {"Vzz_1e21_V_per_m2": -0.81, "asymmetry": 0.36}, "Si2": {"Vzz_1e21_V_per_m2": -2.84, "asymmetry": 0.81}, "Si3": {"Vzz_1e21_V_per_m2": -1.47, "asymmetry": 0.03}}}, "ground_state": {"method": "r²SCAN", "program": "dft", "energy_above_hull_meV_per_atom": 50, "magnetic_order": "none"}, "notes_on_the_results": {"notes": ["At Si1, Si2 and Si3, a coarser mesh of k-points may change the gradient by up to a quarter, or by 0.04 × 10²¹ V/m² where it is small.", "Where the asymmetry is near 1, Vzz's sign and axis say little.", "The remaining notes are on the crystal's structure and ground state.", "The crystal lies 50 meV per atom above another structure of this formula, one built by analogy with a form of Sm₃Ge₅, in space group P-62c."]}, "run_times": {"this_property": ["r²SCAN single point with electric field gradients, 2 runs (16 atoms): 12 s (256 k-points) and 18 s (512 k-points) on 16 vCPUs (Intel Xeon)."]}}